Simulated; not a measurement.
{"series": "Crystals in P6_3/mmc with 2 Ba, 6 Se and 2 X in the primitive cell: Hall coefficients", "what_changes": "the element X, and at times its site or the structure's type", "about": "These values are gathered from the members' own records, and the series may have further members that aren't given here. A pair of members is compared in the methods that have both. The methods disagree on it if two put it in opposite orders, each by more than any stated margin, and it's otherwise too close to tell if one is within that margin. Signs are counted likewise. A percentage is null where the mean size is within the margin. Agreement between methods doesn't show that they're right.", "quantities": [{"quantity": "the mean weak-field Hall coefficient at 295 K, for equal mean free paths, in 1e-10 m³/C", "methods_and_checks": ["Plane-wave PAW DFT, on perfect crystals at zero pressure, some of which may really be disordered, or stable only at another pressure or temperature. The main method is r²SCAN. Every method takes the main one's 0 K lattice. The transport is semiclassical, and the scattering isn't calculated: all states are assumed to have equal paths. The mean is a third of the Hall tensor's trace, and is negative for electrons. Our Hall coefficients missed their lab check, which was fixed beforehand for equal paths. In 15 nonmagnetic compounds at room temperature, two of them silicides and none an aluminide, the main method's differed from the measured ones by a median 59%, with one sign wrong, and 5 of 14 elements' signs were wrong too. For equal times the compounds' differed by 57%, with no sign wrong. With the phonons' own scattering they differed by 39%, with no sign wrong, in the 14 that gave a value. Most of the measurements are of films or were read off figures, and three doubtful ones were left out. Other studies of three of our worst misses, which we looked for only afterwards, differ from those used by up to tenfold and lie nearer to ours, so these figures may overstate our errors up to twofold."], "members": [{"member": "BaTiSe3 (P6_3/mmc)", "note": "Dispersion may matter to its structure, and was left out, so any weakly bound layers or chains may lie too far apart. In LAK and HSE06 its Fermi surface is small, so a slight shift of its bands or slight doping could change these values greatly. In HSE06 the program found a gap on its coarse mesh, and warned that it may be false. In r²SCAN its bands' parts of the mean Hall coefficient for equal paths nearly cancel, so unequal scattering could change even its sign. In r²SCAN its ρλ differs 2.7-fold between directions, so a polycrystal's Hall coefficient can lie far from this mean.", "r²SCAN": 9.79, "PBEsol": 37.9, "LAK": -8.39, "HSE06": -5.67, "r²SCAN with spin–orbit coupling": 24.9}, {"member": "BaZrSe3 (P6_3/mmc)", "note": "Dispersion may matter to its structure, and was left out, so any weakly bound layers or chains may lie too far apart. In r²SCAN, PBEsol, LAK and r²SCAN with spin–orbit coupling its Fermi surface is small, so a slight shift of its bands or slight doping could change these values greatly. It has a gap, or nearly one, in HSE06, so it may be no metal. A hybrid's coarse mesh can open a false gap. There's no value in HSE06.", "r²SCAN": -329.0, "PBEsol": 1.24, "LAK": -3490.0, "r²SCAN with spin–orbit coupling": -265.0}, {"member": "BaTaSe3 (P6_3/mmc)", "note": "Dispersion may matter to its structure, and was left out, so any weakly bound layers or chains may lie too far apart. In r²SCAN its ρλ differs 3-fold between directions, so a polycrystal's Hall coefficient can lie far from this mean.", "r²SCAN": -26.2, "PBEsol": -16.0, "LAK": -31.4, "HSE06": -41.4, "r²SCAN with spin–orbit coupling": -26.1}], "agreement": {"margin": 0.05, "all methods": {"on_each_member's_sign": {"agree": 1, "disagree": 2}, "on_each_pair's_order": {"agree": 2, "disagree": 1}}, "PBEsol against r²SCAN": {"on_each_member's_sign": {"agree": 2, "disagree": 1}, "on_each_pair's_order": {"agree": 2, "disagree": 1}, "mean_difference": 123.0, "mean_absolute_difference_as_percent_of_the_mean_size": 101.0, "mean_absolute_difference_in_changes_between_members_as_percent_of_their_mean_size": 94.5}, "LAK against r²SCAN": {"on_each_member's_sign": {"agree": 2, "disagree": 1}, "on_each_pair's_order": {"agree": 3, "disagree": 0}, "mean_difference": -1060.0, "mean_absolute_difference_as_percent_of_the_mean_size": 872.5, "mean_absolute_difference_in_changes_between_members_as_percent_of_their_mean_size": 931.5}, "r²SCAN with spin–orbit coupling against r²SCAN": {"on_each_member's_sign": {"agree": 3, "disagree": 0}, "on_each_pair's_order": {"agree": 3, "disagree": 0}, "mean_difference": 26.4, "mean_absolute_difference_as_percent_of_the_mean_size": 21.7, "mean_absolute_difference_in_changes_between_members_as_percent_of_their_mean_size": 18.9}, "HSE06 against r²SCAN": {"on_each_member's_sign": {"agree": 1, "disagree": 1}, "on_each_pair's_order": {"agree": 1, "disagree": 0}, "mean_difference": -15.3, "mean_absolute_difference_as_percent_of_the_mean_size": 85.2, "mean_absolute_difference_in_changes_between_members_as_percent_of_their_mean_size": 0.7}}}, {"quantity": "the mean weak-field Hall coefficient at 295 K, for equal relaxation times, in 1e-10 m³/C", "methods_and_checks": ["Plane-wave PAW DFT, on perfect crystals at zero pressure, some of which may really be disordered, or stable only at another pressure or temperature. The main method is r²SCAN. Every method takes the main one's 0 K lattice. The transport is semiclassical, and the scattering isn't calculated: all states are assumed to have equal times. The mean is a third of the Hall tensor's trace, and is negative for electrons. Our Hall coefficients missed their lab check, which was fixed beforehand for equal paths. In 15 nonmagnetic compounds at room temperature, two of them silicides and none an aluminide, the main method's differed from the measured ones by a median 59%, with one sign wrong, and 5 of 14 elements' signs were wrong too. For equal times the compounds' differed by 57%, with no sign wrong. With the phonons' own scattering they differed by 39%, with no sign wrong, in the 14 that gave a value. Most of the measurements are of films or were read off figures, and three doubtful ones were left out. Other studies of three of our worst misses, which we looked for only afterwards, differ from those used by up to tenfold and lie nearer to ours, so these figures may overstate our errors up to twofold."], "members": [{"member": "BaTiSe3 (P6_3/mmc)", "note": "Dispersion may matter to its structure, and was left out, so any weakly bound layers or chains may lie too far apart. In LAK and HSE06 its Fermi surface is small, so a slight shift of its bands or slight doping could change these values greatly. In HSE06 the program found a gap on its coarse mesh, and warned that it may be false. In r²SCAN its bands' parts of the mean Hall coefficient for equal paths nearly cancel, so unequal scattering could change even its sign. In r²SCAN its ρλ differs 2.7-fold between directions, so a polycrystal's Hall coefficient can lie far from this mean.", "r²SCAN": 31.7, "PBEsol": 36.5, "LAK": 41.7, "HSE06": -60.5, "r²SCAN with spin–orbit coupling": 32.3}, {"member": "BaZrSe3 (P6_3/mmc)", "note": "Dispersion may matter to its structure, and was left out, so any weakly bound layers or chains may lie too far apart. In r²SCAN, PBEsol, LAK and r²SCAN with spin–orbit coupling its Fermi surface is small, so a slight shift of its bands or slight doping could change these values greatly. It has a gap, or nearly one, in HSE06, so it may be no metal. A hybrid's coarse mesh can open a false gap. There's no value in HSE06.", "r²SCAN": -1720.0, "PBEsol": -57.1, "LAK": -8790.0, "r²SCAN with spin–orbit coupling": -1670.0}, {"member": "BaTaSe3 (P6_3/mmc)", "note": "Dispersion may matter to its structure, and was left out, so any weakly bound layers or chains may lie too far apart. In r²SCAN its ρλ differs 3-fold between directions, so a polycrystal's Hall coefficient can lie far from this mean.", "r²SCAN": -20.3, "PBEsol": -12.8, "LAK": -23.4, "HSE06": -29.0, "r²SCAN with spin–orbit coupling": -15.5}], "agreement": {"margin": 0.05, "all methods": {"on_each_member's_sign": {"agree": 2, "disagree": 1}, "on_each_pair's_order": {"agree": 2, "disagree": 1}}, "PBEsol against r²SCAN": {"on_each_member's_sign": {"agree": 3, "disagree": 0}, "on_each_pair's_order": {"agree": 3, "disagree": 0}, "mean_difference": 558.0, "mean_absolute_difference_as_percent_of_the_mean_size": 94.5, "mean_absolute_difference_in_changes_between_members_as_percent_of_their_mean_size": 94.7}, "LAK against r²SCAN": {"on_each_member's_sign": {"agree": 3, "disagree": 0}, "on_each_pair's_order": {"agree": 3, "disagree": 0}, "mean_difference": -2350.0, "mean_absolute_difference_as_percent_of_the_mean_size": 399.7, "mean_absolute_difference_in_changes_between_members_as_percent_of_their_mean_size": 404.2}, "r²SCAN with spin–orbit coupling against r²SCAN": {"on_each_member's_sign": {"agree": 3, "disagree": 0}, "on_each_pair's_order": {"agree": 3, "disagree": 0}, "mean_difference": 18.5, "mean_absolute_difference_as_percent_of_the_mean_size": 3.1, "mean_absolute_difference_in_changes_between_members_as_percent_of_their_mean_size": 2.8}, "HSE06 against r²SCAN": {"on_each_member's_sign": {"agree": 1, "disagree": 1}, "on_each_pair's_order": {"agree": 0, "disagree": 1}, "mean_difference": -50.5, "mean_absolute_difference_as_percent_of_the_mean_size": 194.0, "mean_absolute_difference_in_changes_between_members_as_percent_of_their_mean_size": 160.6}}}, {"quantity": "the transverse magnetoresistance at 295 K, in 10 T and for a path of 10 nm, in %", "methods_and_checks": ["Plane-wave PAW DFT, on perfect crystals at zero pressure, some of which may really be disordered, or stable only at another pressure or temperature. The main method is r²SCAN. Every method takes the main one's 0 K lattice. The transport is semiclassical, and the scattering isn't calculated: all states are assumed to have equal paths. It's a mean over three axes at right angles, and has no lab check."], "members": [{"member": "BaTiSe3 (P6_3/mmc)", "note": "Dispersion may matter to its structure, and was left out, so any weakly bound layers or chains may lie too far apart. In LAK and HSE06 its Fermi surface is small, so a slight shift of its bands or slight doping could change these values greatly. In HSE06 the program found a gap on its coarse mesh, and warned that it may be false.", "r²SCAN": 5.6, "PBEsol": 3.9, "LAK": 6.5, "HSE06": 7.1, "r²SCAN with spin–orbit coupling": 3.0}, {"member": "BaZrSe3 (P6_3/mmc)", "note": "Dispersion may matter to its structure, and was left out, so any weakly bound layers or chains may lie too far apart. In r²SCAN, PBEsol, LAK and r²SCAN with spin–orbit coupling its Fermi surface is small, so a slight shift of its bands or slight doping could change these values greatly. It has a gap, or nearly one, in HSE06, so it may be no metal. A hybrid's coarse mesh can open a false gap. There's no value in HSE06.", "r²SCAN": 4.8, "PBEsol": 6.9, "LAK": 6.5, "r²SCAN with spin–orbit coupling": 7.5}, {"member": "BaTaSe3 (P6_3/mmc)", "note": "Dispersion may matter to its structure, and was left out, so any weakly bound layers or chains may lie too far apart.", "r²SCAN": 0.53, "PBEsol": 0.61, "LAK": 0.48, "HSE06": 0.55, "r²SCAN with spin–orbit coupling": 1.4}], "agreement": {"margin": 0.01, "all methods": {"on_each_member's_sign": {"agree": 3, "disagree": 0}, "on_each_pair's_order": {"agree": 2, "disagree": 1}}, "PBEsol against r²SCAN": {"on_each_member's_sign": {"agree": 3, "disagree": 0}, "on_each_pair's_order": {"agree": 2, "disagree": 1}, "mean_difference": 0.16, "mean_absolute_difference_as_percent_of_the_mean_size": 35.5, "mean_absolute_difference_in_changes_between_members_as_percent_of_their_mean_size": 75.0}, "LAK against r²SCAN": {"on_each_member's_sign": {"agree": 3, "disagree": 0}, "on_each_pair's_order": {"agree": 2, "disagree": 0, "too_close_to_tell": 1}, "mean_difference": 0.85, "mean_absolute_difference_as_percent_of_the_mean_size": 24.2, "mean_absolute_difference_in_changes_between_members_as_percent_of_their_mean_size": 34.5}, "r²SCAN with spin–orbit coupling against r²SCAN": {"on_each_member's_sign": {"agree": 3, "disagree": 0}, "on_each_pair's_order": {"agree": 2, "disagree": 1}, "mean_difference": 0.323, "mean_absolute_difference_as_percent_of_the_mean_size": 56.5, "mean_absolute_difference_in_changes_between_members_as_percent_of_their_mean_size": 104.5}, "HSE06 against r²SCAN": {"on_each_member's_sign": {"agree": 2, "disagree": 0}, "on_each_pair's_order": {"agree": 1, "disagree": 0}, "mean_difference": 0.76, "mean_absolute_difference_as_percent_of_the_mean_size": 24.8, "mean_absolute_difference_in_changes_between_members_as_percent_of_their_mean_size": 29.2}}}]}